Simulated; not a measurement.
{"series": "Selective deposition: Ru(EtCp)(dmpd) [(2,4-dimethylpentadienyl)(ethylcyclopentadienyl)ruthenium], after each inhibitor, on two surfaces. The first is bare Cu(111), and the second is methylated amorphous SiO₂ (a model of SiOCH), with 2.8 Si–CH₃ and 1.4 OH per nm²", "what_changes": "the inhibitor", "about": "These values are gathered from the members' own records, and the series may have further members that aren't given here. A pair of members is compared in the methods that have both. The methods disagree on it if two put it in opposite orders, each by more than any stated margin, and it's otherwise too close to tell if one is within that margin. Signs are counted likewise. A percentage is null where the mean size is within the margin. Agreement between methods doesn't show that they're right.", "quantities": [{"quantity": "the inhibitor's binding energy on the first clean surface less that on the second, in eV, which is negative where the first binds it more strongly", "methods_and_checks": ["Plane-wave PAW DFT, on periodic slabs. Learned potentials quenched any glass and proposed the poses and paths, and r²SCAN+rVV10 refined the lowest, so it gives the structures, bond lengths and charges. The other functionals' energies are single points on those structures, with hybrids only where the slab has a gap. A lower pose or path may exist, and only a few sorts of first reaction were searched. This method's transition states missed our check against measurements: r²SCAN+rVV10 put 18 of 19, mostly of small molecules on silicon and metals, lower against the gas than experiments do, and was off by 0.38 eV on average (76% of their mean size, or 3.7 decades in a rate at 250 °C), and rev-vdW-DF2 by 0.30 eV (59%). A second check judged r²SCAN+rVV10's mean errors by pass marks that we fixed beforehand. Its measurements are mostly of small molecules, and its desorptions mostly of weakly bound ones, near 200 K. The 55 free-energy barriers to desorption from metals were 22% off, mostly too high, which passes, but is no better than guessing one value for all (rev-vdW-DF2 was 30% off, mostly too low, and misses). Without Au and Ag r²SCAN+rVV10's error is 32%, which would miss. The 31 on bare oxides and graphite were 18% off, which passes (rev-vdW-DF2 was 29% off, and misses). The 20 prefactors of desorption were 1.5 decades off, mostly too high, which only just passes, but is no better than guessing one value for all. The 16 free-energy barriers to a first reaction on metals were 26% off, mostly too low, which misses (rev-vdW-DF2 was 26% off, mostly too low, and misses). The 14 free-energy barriers to a layer's decomposition on metals were 51% off, mostly too high, which misses, and is no better than guessing one value for all (rev-vdW-DF2 was 50% off, and misses). The worst was four times too high, in a perfect layer that left its fragments no free site, and 3 more layers gave no value. The 10 chances that a precursor reacts at a collision were 4.2 decades off, too high in 8, which misses, and is no better than guessing one value for all (rev-vdW-DF2 was 4.0 decades off, too high in 8, and misses). About half of those references are our estimates from the dose that saturates a face, whereas the calculation is for its best site. The 12 chances that H₂ or CH₄ reacts at a collision with a metal were 1.6 decades off, too high in 12, which passes (rev-vdW-DF2 was 1.0 decades off, too high in 10, and passes). The 43 full layers' densities were 27% off, which misses. On metals the outcome was right for 42 of 43 molecules that react on heating, and 18 of 27 that leave whole, which misses. Another 5 of its slowest cases hadn't ended. No rate was checked for a precursor of Mo, Ru or Hf, on a native oxide, or for any precursor on a layer. These are calculated steps on ideal slabs, and no forecast of whether or where a film grows, even where the methods agree. A rule that we built on such steps called 22 of 50 published cases of selective deposition rightly (44%), where always saying “no selectivity” gets 25."], "members": [{"member": "Hacac [acetylacetone (enol)]", "r²SCAN+rVV10": 0.03, "rev-vdW-DF2": 0.25, "optB88-vdW": 0.32}, {"member": "SiMe₂(NMe₂)₂ [bis(dimethylamino)dimethylsilane]", "r²SCAN+rVV10": -0.24, "rev-vdW-DF2": 0.09, "optB88-vdW": 0.16}, {"member": "SiMe₃(NMe₂) [(dimethylamino)trimethylsilane]", "r²SCAN+rVV10": -0.09, "rev-vdW-DF2": 0.13, "optB88-vdW": 0.17}, {"member": "hexyne [3-hexyne]", "r²SCAN+rVV10": -1.14, "rev-vdW-DF2": -0.69, "optB88-vdW": -0.41}]}]}